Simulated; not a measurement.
{"material": "Ti2Cu", "space_group": "I4/mmm (139)", "method": "Plane-wave PAW DFT in our DFT code, on a perfect, fully ordered crystal, which may really be disordered, or stable only at another pressure or temperature. The main method, r²SCAN, relaxed it at 0 K within its space group, and searched its primitive cell for a lower electronic or magnetic state. Its Fermi surface is in r²SCAN, PBEsol, LAK (the meta-GGA of Lebeda, Aschebrock and Kümmel) and HSE06, all from that structure and any moments, with no further search. Spin–orbit coupling is left out unless it's named. The interpolated bands were cut into sheets at a row of energies, for a thermal mean at 295 K, and Chambers's formula was summed over the electrons' semiclassical orbits on them, without magnetic breakdown. Except in any section on phonons, the scattering isn't calculated. Every state is assumed to have either the same mean free path λ or the same relaxation time, whose size then cancels from the weak-field Hall coefficient.", "definitions": "The Hall tensor R is that of E = (R B) × J, and is negative for electrons. Its mean is a third of its trace. The Hall density is 1/|eR|, from that mean, and counts the carriers only for a single round pocket. ρλ is the resistivity times an equal path, and its mean is that of the mean conductivity. The Hall mobility is the size of the mean R over the mean resistivity, so in an anisotropic metal it mixes directions. It's left out where the anisotropy is extreme, or puts it above the mobility for every choice of axes. The ballistic conductance is per area of the named plane. x lies along a, y in the plane of a and b, and z at right angles to both.", "tests": "Our tests, as shares of a Hall tensor's largest component (or of 0.5e-10 m³/C, if that is more), for assumed scattering: in the main method, finer meshes and sheets moved about 4,000 metals' tensors at 0 K by a median 0.3%, about one in 100 by over 10%, and the worst by 56%. Our own sum over the triangles stands in for the orbits where the usual sheets failed, where ρλ differs over tenfold between directions, or where the tensors at 0 and 295 K lie very far apart. In PBEsol, VASP with BoltzTraP2 repeated 131 cells of up to 8 atoms within a median 2.5% for equal paths and 5% for equal times, though a tenth were over about 20% off, and the worst 73%. The finer settings moved the mean transverse magnetoresistance at 100 T nm by a median 0.3% of itself and up to 20%, where it's over 0.001%. HSE06's k-mesh is twice as coarse as the others', and neither it nor the phonons' meshes were tested.", "lab_check": "Our Hall coefficients missed their lab check, which was fixed beforehand for equal paths. In 15 nonmagnetic compounds at room temperature, two of them silicides and none an aluminide, the main method's differed from the measured ones by a median 59%, with one sign wrong, and 5 of 14 elements' signs were wrong too. For equal times the compounds' differed by 57%, with no sign wrong. With the phonons' own scattering they differed by 39%, with no sign wrong, in the 14 that gave a value. Most of the measurements are of films or were read off figures, and three doubtful ones were left out. Other studies of three of our worst misses, which we looked for only afterwards, differ from those used by up to tenfold and lie nearer to ours, so these figures may overstate our errors up to twofold.", "series": ["The Cu–Ti system: Hall coefficients", "Crystals in I4/mmm with 1 Cu and 2 X in the primitive cell: Hall coefficients", "Crystals in I4/mmm with 2 Ti and 1 X in the primitive cell: Hall coefficients"], "doubts": ["Some of these results are doubtful; see the notes after them."], "with_the_phonons'_scattering": {"method": "The linearised Boltzmann equation was solved at 295 K, at each functional's own 0 K lattice and without spin–orbit coupling, with harmonic phonons and their couplings from density-functional perturbation theory. It leaves out thermal expansion, anharmonicity, defects and all other scattering. The mean free path is ρλ over the resistivity, averaged over three axes.", "by_method": {"r²SCAN": {"Hall_coefficient_1e-10_m3_C": {"field along a": 8.32, "field along c": 0.917, "mean": 5.85}, "resistivity_uohm_cm": {"along a": 25.0, "along c": 28.3, "mean": 26.0}, "mean_free_path_nm": 6.64, "Hall_mobility_cm2_V_s": 22.0, "cell_lengths_A": [2.922, 2.922, 10.685]}, "PBEsol": {"Hall_coefficient_1e-10_m3_C": {"field along a": 6.26, "field along c": 0.612, "mean": 4.38}, "resistivity_uohm_cm": {"along a": 25.7, "along c": 23.7, "mean": 25.0}, "mean_free_path_nm": 6.05, "Hall_mobility_cm2_V_s": 18.0, "cell_lengths_A": [2.898, 2.898, 10.601]}, "RPBE": {"Hall_coefficient_1e-10_m3_C": {"field along a": 7.41, "field along c": 1.05, "mean": 5.29}, "resistivity_uohm_cm": {"along a": 25.8, "along c": 25.5, "mean": 25.7}, "mean_free_path_nm": 6.57, "Hall_mobility_cm2_V_s": 21.0, "cell_lengths_A": [2.964, 2.964, 10.88]}}, "the_resistivity's_lab_check": "This method missed its lab check. At room temperature the main method differed from the measured phonon-limited resistivities of 10 compounds by a factor of 1.6 on average (7 too low). Studies of one compound can differ by 70%. It differed from 16 less certain values, most of which include defects' resistance, by a factor of 1.9 on average (15 too low)."}, "Hall_coefficient_at_295_K_for_assumed_scattering_1e-10_m3_C": {"r²SCAN": {"equal_mean_free_paths": {"field along a": 5.47, "field along c": 1.34, "mean": 4.09}, "equal_relaxation_times": {"field along a": 6.85, "field along c": 0.811, "mean": 4.83}}, "PBEsol": {"equal_mean_free_paths": {"field along a": 2.48, "field along c": -0.4, "mean": 1.52}, "equal_relaxation_times": {"field along a": 5.93, "field along c": 0.66, "mean": 4.18}}, "LAK": {"equal_mean_free_paths": {"field along a": 6.15, "field along c": 1.63, "mean": 4.64}, "equal_relaxation_times": {"field along a": 7.04, "field along c": 0.85, "mean": 4.97}}, "HSE06": {"equal_mean_free_paths": {"field along a": 6.14, "field along c": 1.63, "mean": 4.64}, "equal_relaxation_times": {"field along a": 7.02, "field along c": 0.743, "mean": 4.93}}}, "its_mean_for_equal_paths": {"sign": "All 4 methods with a value have it positive, though they share that assumption.", "range_across_methods_1e-10_m3_C": 3.12, "as_percent_of_their_mean_size": 84.0}, "from_that_mean": {"r²SCAN": {"sign": "as of holes", "Hall_density_1e22_per_cm3": 1.52, "Hall_density_per_atom": 0.232, "Hall_mobility_for_each_nm_of_path_cm2_V_s": 2.42}, "PBEsol": {"sign": "as of holes", "Hall_density_1e22_per_cm3": 4.1, "Hall_density_per_atom": 0.624, "Hall_mobility_for_each_nm_of_path_cm2_V_s": 0.978}, "LAK": {"sign": "as of holes", "Hall_density_1e22_per_cm3": 1.34, "Hall_density_per_atom": 0.204, "Hall_mobility_for_each_nm_of_path_cm2_V_s": 2.55}, "HSE06": {"sign": "as of holes", "Hall_density_1e22_per_cm3": 1.35, "Hall_density_per_atom": 0.205, "Hall_mobility_for_each_nm_of_path_cm2_V_s": 2.55}}, "by_band_in_r²SCAN_for_equal_paths": {"about": "The bands near the Fermi level, upwards in energy, but for those with next to no part. Two that a screw axis sticks together on a face of the zone count as one.", "bands": [{"percent_of_the_conductivity": 99.7, "part_of_the_mean_Hall_coefficient_1e-10_m3_C": 4.21}, {"percent_of_the_conductivity": 0.3, "part_of_the_mean_Hall_coefficient_1e-10_m3_C": -0.111}]}, "magnetoresistance": {"about": "The rise of the resistivity in a field, in % and to no finer than 0.001, for equal paths. It depends only on the field times the path. A mean is over fields and currents along x, y and z. These values have no lab check.", "transverse_mean": {"r²SCAN": {"100 T nm": 0.7, "1000 T nm": 27.0}, "PBEsol": {"100 T nm": 0.83, "1000 T nm": 31.0}, "LAK": {"100 T nm": 0.58, "1000 T nm": 24.0}, "HSE06": {"100 T nm": 0.57, "1000 T nm": 25.0}}, "longitudinal_mean": {"r²SCAN": {"100 T nm": 0.48, "1000 T nm": 15.0}, "PBEsol": {"100 T nm": 0.52, "1000 T nm": 16.0}, "LAK": {"100 T nm": 0.39, "1000 T nm": 13.0}, "HSE06": {"100 T nm": 0.38, "1000 T nm": 14.0}}, "in_r²SCAN_at_100_T_nm": {"field along x": {"current along x": 0.46, "current along y": 0.47, "current along z": 1.3}, "field along y": {"current along x": 0.47, "current along y": 0.46, "current along z": 1.3}, "field along z": {"current along x": 0.33, "current along y": 0.33, "current along z": 0.52}}}, "Fermi_surface": {"r²SCAN": {"rho_lambda_1e-16_ohm_m2": {"along a": 15.2, "along c": 22.2, "mean": 16.9}, "mean_speed_1e5_m_s": 4.34, "ballistic_conductance_1e15_S_m2": {"(001)": 0.369, "(100)": 0.479, "(110)": 0.475, "(101)": 0.471, "(111)": 0.472}}, "PBEsol": {"rho_lambda_1e-16_ohm_m2": {"along a": 14.9, "along c": 17.0, "mean": 15.6}, "mean_speed_1e5_m_s": 3.99, "ballistic_conductance_1e15_S_m2": {"(001)": 0.446, "(100)": 0.505, "(110)": 0.483, "(101)": 0.499, "(111)": 0.485}}, "LAK": {"rho_lambda_1e-16_ohm_m2": {"along a": 15.5, "along c": 27.8, "mean": 18.2}, "mean_speed_1e5_m_s": 4.76, "ballistic_conductance_1e15_S_m2": {"(001)": 0.318, "(100)": 0.446, "(110)": 0.465, "(101)": 0.439, "(111)": 0.462}}, "HSE06": {"rho_lambda_1e-16_ohm_m2": {"along a": 15.4, "along c": 28.4, "mean": 18.2}, "mean_speed_1e5_m_s": 5.53, "ballistic_conductance_1e15_S_m2": {"(001)": 0.312, "(100)": 0.449, "(110)": 0.467, "(101)": 0.441, "(111)": 0.464}}}, "at_0_K": {"Hall_coefficient_1e-10_m3_C": {"r²SCAN": {"equal_mean_free_paths": {"field along a": 5.5, "field along c": 1.38, "mean": 4.12}, "equal_relaxation_times": {"field along a": 6.85, "field along c": 0.879, "mean": 4.86}}}, "largest_change_of_a_component_with_finer_meshes_and_sheets_in_r²SCAN": {"equal_mean_free_paths": {"1e-10_m3_C": 0.011, "percent_of_the_largest_component": 0.2}, "equal_relaxation_times": {"1e-10_m3_C": 0.018, "percent_of_the_largest_component": 0.3}}}, "copper_calculated_likewise": {"Hall_coefficient_at_295_K_1e-10_m3_C": {"with_the_phonons'_scattering": {"r²SCAN": -0.399, "PBEsol": -0.389, "RPBE": -0.477}, "equal_mean_free_paths": {"r²SCAN": -0.357, "PBEsol": -0.358, "LAK": -0.35, "HSE06": -0.375}, "equal_relaxation_times": {"r²SCAN": -0.452, "PBEsol": -0.453, "LAK": -0.444, "HSE06": -0.472}}, "transverse_magnetoresistance_at_100_T_nm_percent": {"r²SCAN": 0.027, "PBEsol": 0.027, "LAK": 0.027, "HSE06": 0.028}}, "structure_in_r²SCAN": {"conventional_cell": {"lengths_A": [2.922, 2.922, 10.685], "angles_deg": [90.0, 90.0, 90.0]}, "primitive_vectors_A": [[-1.461, 1.461, 5.3425], [1.461, -1.461, 5.3425], [1.461, 1.461, -5.3425]], "fractional_sites": [["Ti", 0.3387, 0.3387, 0.0], ["Ti", 0.6613, 0.6613, 0.0], ["Cu", 0.0, 0.0, 0.0]]}, "notes_on_the_results": {"doubts": ["In HSE06 the program warned of a possible lower state, with a gap or unpaired spins, though true metals can get that warning too. None was searched for."]}, "run_times": ["r²SCAN relaxation of the crystal, with a search for lower electronic states, in our DFT code (3 atoms): 361 s on 32 vCPUs (Intel Xeon).", "r²SCAN Fermi sheets at 295 K, with their orbits in a magnetic field, in our DFT code (3 atoms): 88 s on 16 vCPUs (Intel Xeon).", "r²SCAN Fermi sheets at 0 K, with their orbits in a magnetic field, in our DFT code, 2 runs (3 atoms): 60 to 94 s each on 16 vCPUs (Intel Xeon).", "PBEsol Fermi sheets at 295 K, with their orbits in a magnetic field, in our DFT code (3 atoms): 113 s on 16 vCPUs (Intel Xeon).", "LAK Fermi sheets at 295 K, with their orbits in a magnetic field, in our DFT code (3 atoms): 47 s on 16 vCPUs (Intel Xeon).", "HSE06 Fermi sheets at 295 K, with their orbits in a magnetic field, in our DFT code (3 atoms): 118 s on 16 vCPUs (Intel Xeon).", "r²SCAN phonons and their Hall coefficient, in our DFT code (3 atoms): 1,517 s on 32 vCPUs (AMD EPYC).", "PBEsol relaxation of the crystal, with a search for lower electronic states, in our DFT code (3 atoms): 171 s on 32 vCPUs (AMD EPYC).", "PBEsol phonons and their Hall coefficient, in our DFT code (3 atoms): 759 s on 32 vCPUs (AMD EPYC).", "RPBE relaxation of the crystal, with a search for lower electronic states, in our DFT code (3 atoms): 145 s on 32 vCPUs (AMD EPYC).", "RPBE phonons and their Hall coefficient, in our DFT code (3 atoms): 564 s on 32 vCPUs (AMD EPYC)."]}